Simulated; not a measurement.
{"material": "amorphous In₇₅Si₂₅ oxide", "family": "amorphous oxide semiconductors", "design": {"base": "In", "second": "Si", "second_percent": 25, "third": null, "third_percent": 0, "fourth": null, "fourth_percent": 0}, "nominal_atomic_percent": {"In": 28.57, "O": 61.9, "Si": 9.52}, "method": "The learned potential PET-MAD-S 1.6 cooled 6 melts of about 98 atoms (starting temperature 3500 to 4200 K) at 78 to 93 K/ps, with its pressure corrected to DFT's, to 45% of their starting temperature, and then to 300 K in a few ps. r²SCAN+rVV10 then relaxed each glass's atoms and volume at 0 K. Springs kept the hot anions from pairing. So fast a quench leaves more disorder than a real glass has, and the composition may really crystallise or unmix. VASP then calculated the cells in r²SCAN+rVV10 at one k-point, without spin. A cell counts as relaxed if no force is over 0.15 eV/Å. A learned potential proposes how the ions follow a strain or a field, and directions in which it slides are pinned. That can leave one cell's modulus a fifth too high. The moduli are Voigt's averages, an upper bound. Neighbours are counted within 1.32 times the cation's usual distance to its three nearest anions, and their means are over the cations. The mean bond length averages each kind of bond's median. The formation energy is from the elements' crystals and molecules, whose runs had their own cutoff and k-meshes, with no correction. The electrons' responses are plain r²SCAN's. ε∞ is from our DFT code, by perturbation theory on a 3×3×3 mesh, with the cells as VASP had relaxed them. The ions' part of κ is VASP's, with Born charges from a finite field at one k-point. The spectrum is VASP's, of independent electrons on a 3×3×3 mesh, with the empty bands raised by HSE06's shift. Tauc's line is fitted where α is 30,000 to 200,000 per cm, and no gap is given where it ends well below the cells' lowest transitions. The index is at 633 nm, from our DFT code's ε∞, with that spectrum's dispersion.", "check_against_measurements": {"summary": "Against measurements on dense films and bulk glasses of oxides and oxynitrides, this method's mean error, and its root-mean-square error in a change, were: density 1% low and 5% (45 cases); Young's modulus 18% low and 21% (29 cases); index 1% high and 3% (34 cases); dielectric constant κ 3% low and 37% (76 cases); Tauc gap 13% low and 23% (31 cases, and 1 with no value). Over amorphous materials of all sorts, they were 1% high and 2% for 50 bond lengths, and 1% high and 13% for 53 coordination numbers. No formation energy or thermal conductivity was compared. Those cases had ε∞ from VASP's finite field at one k-point, so the index and κ with our DFT code's ε∞ haven't been compared with measurements.", "properties": {"density": {"bar": "met", "least_change_taken_as_resolved": "12%"}, "Young's modulus": {"bar": "missed, with an error in a change of 21% (23% among films), against a bar of 11% and 64% for predicting no change", "least_change_taken_as_resolved": "26%"}, "refractive index": {"bar": "missed, with an error in a change of 4.1% among films, against a bar of 3.5% and 19% for predicting no change", "least_change_taken_as_resolved": "7%"}, "dielectric constant κ": {"bar": "missed, with an error in a change of 37% (45% among films), against a bar of 15% and 90% for predicting no change", "least_change_taken_as_resolved": "57%"}, "mean bond length": {"bar": "missed, with an error in a change of 2.7% among films, against a bar of 2% and 22% for predicting no change", "least_change_taken_as_resolved": "4%"}, "mean coordination number": {"bar": "missed, with an error in a change of 13% (15% among films), against a bar of 10% and 69% for predicting no change", "least_change_taken_as_resolved": "17%"}}}, "density_g_per_cm3": {"mean": 5.796, "standard_error": 0.065, "cells": 6}, "youngs_modulus_gpa": {"mean": 103.613, "standard_error": 5.225, "cells": 6}, "refractive_index": {"mean": 1.969, "standard_error": 0.013, "cells": 4}, "static_dielectric_constant": {"mean": 12.406, "standard_error": 0.563, "cells": 4}, "mean_coordination": {"mean": 5.277, "standard_error": 0.069, "cells": 6}, "mean_bond_length_angstrom": {"mean": 2.059, "standard_error": 0.007, "cells": 6}, "formation_energy_ev_per_atom": {"mean": -2.115, "standard_error": 0.009, "cells": 6}, "reuss_lower_bound_on_youngs_modulus_gpa": 94.407, "neighbours": {"In": {"O": {"number": 5.685, "median_distance_angstrom": 2.159}}, "O": {"In": {"number": 2.624, "median_distance_angstrom": 2.159}, "Si": {"number": 0.624, "median_distance_angstrom": 1.637}}, "Si": {"O": {"number": 4.054, "median_distance_angstrom": 1.637}}}, "notes_on_the_results": {"remarks": ["HSE06's highest filled and lowest empty levels at Γ, which may be a defect's, lie 2.68, 2.83, 2.94, 2.80 eV apart in the cells. It puts the six levels on each side of the gap 1.12 eV further apart, on average, than r²SCAN does.", "No Tauc gap is given, since the fitted line ends below the cells' lowest transitions.", "The cells' own indices are 1.993, 1.966, 1.931, 1.983, and those cells' mean density is 5.730 g/cm³."]}, "run_times": ["r²SCAN response to a field in our DFT code, 4 runs (97 to 100 atoms): 25 to 29 s each on one H100."]}